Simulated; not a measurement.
{"formula": "Ca6Co3RhO12", "space_group": "P-1", "property": "band gap", "method": {"name": "HSE06, without phonons or spin–orbit coupling", "program": "dft", "known_error": "In our tests on 44 magnetic insulators of 3d metals, HSE06 missed the measured gap, mostly an edge of absorption, by 0.7 eV on average, and was usually too wide."}, "notes": ["The least direct gap is taken within one spin.", "HSE06's band edges were sought on its k-mesh, at points where the ground state's bands lie at or near their edges, and where its own levels pointed to a narrower gap. So a place that symmetry doesn't fix is usually taken from those bands, and is only rough.", "An atomic sphere holds only a third to three quarters of a 4d or 5d ion's spin.", "Coordinates of k are in the reciprocal axes of the conventional cell.", "The remaining notes are on the crystal's structure and ground state.", "The crystal's structure is within 0.1 Å of space group R-3.", "r²SCAN+U can choose the wrong magnetic order, or give one to a crystal that really has none.", "With a U, an order of the d orbitals can distort a crystal far more than it really does."], "caution": "Some of these results are doubtful; see the notes after them.", "structure": {"cell": {"a": 6.323, "b": 6.341, "c": 6.365, "alpha": 91.49, "beta": 91.59, "gamma": 91.51}, "sites": [["Ca", "2i", 0.1114, 0.7593, 0.383], ["Ca", "2i", 0.2358, 0.617, 0.8892], ["Ca", "2i", 0.3812, 0.1133, 0.7611], ["Co", "1a", 0, 0, 0], ["Co", "2i", 0.2496, 0.2386, 0.2421], ["Rh", "1h", 0.5, 0.5, 0.5], ["O", "2i", 0.0441, 0.9078, 0.7143], ["O", "2i", 0.0882, 0.2854, 0.9494], ["O", "2i", 0.2067, 0.4178, 0.5449], ["O", "2i", 0.2877, 0.9535, 0.088], ["O", "2i", 0.4123, 0.5383, 0.2055], ["O", "2i", 0.4595, 0.7956, 0.5842]], "relaxed_in": "r²SCAN+U (U = 2.3 eV on Co)", "starting_structure": "a calculated one from the Materials Project"}, "values": {"band_gap_eV": 0.88, "gap_type": "indirect, but nearly direct", "valence_top_at": "near k = (0.42, 0.08, 0.06)", "conduction_bottom_at": "zone-boundary point k = (0.5, 0, 0)", "least_direct_gap_eV": 0.89, "least_direct_gap_at": "zone-boundary point k = (0.5, 0, 0)", "sizes_of_the_largest_moments_within_atomic_spheres_μB": {"Co": 2.52, "Rh": 0.86, "O": 0.1}}, "ground_state": {"method": "r²SCAN+U", "program": "dft", "energy_above_hull_meV_per_atom": 27, "band_gap_eV": 0.16, "magnetic_order": "ferrimagnetic"}, "notes_on_the_results": {"notes": ["Those differ slightly, which adds to the error of any difference between the runs, and can by itself fail a check.", "At their nearest, the two edges' k-points lie 0.13 Å⁻¹ apart.", "Both edges belong to the majority spin.", "HSE06's state is the lower of two that were found with the d or f orbitals filled differently, by 6 meV per atom.", "HSE06 can hold up moments and open a false gap in a compound of a 4d or 5d metal that is really a metal, as many ruthenates and molybdates are.", "The remaining notes are on the crystal's structure and ground state.", "The crystal's relaxation began in space group R-3 with 22 atoms in the primitive cell, and didn't keep that symmetry.", "The ground state leaves out spin–orbit coupling, which is strong on Rh, and can change or remove the moments, and with them the order and any gap."]}, "run_times": {"this_property": ["HSE06 single point with band energies (22 atoms, 36 k-points, bands at 11 k-points, spin-polarised): 18 min on 16 vCPUs (AMD EPYC).", "PBEsol+U single point (22 atoms, 12 k-points, spin-polarised): 20 s on 4 vCPUs (AMD EPYC).", "PBEsol+U search for the lowest filling of the orbitals (22 atoms, 12 k-points, spin-polarised, light settings): 3.1 min on 4 vCPUs (AMD EPYC).", "PBEsol+U single point, 5 runs (22 atoms, 12 k-points, spin-polarised): 12 to 16 s each on 4 vCPUs (AMD EPYC), summing to 73 s.", "HSE06 single point with band energies, 2 runs (22 atoms, 36 k-points, spin-polarised): 2.0 min (bands at 11 k-points) and 2.5 min (bands at 7 k-points) on 16 vCPUs (AMD EPYC).", "Together these used 6.3 vCPU-hours."]}}